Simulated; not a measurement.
{"formula": "Ca3Zn2In3", "space_group": "Cmcm", "property": "plasma frequency and Fermi velocity", "method": {"name": "r²SCAN", "program": "The DFT code and BoltzTraP2 26.3.1", "known_error": "In our tests on 28 metals, its plasma frequencies missed the measured ones by 13% in the median and were mostly too high, most of all in the magnets Fe and FeSn, at 1.7 and 2.6 times the measured."}, "notes": ["BoltzTraP2 interpolated the bands from 620 irreducible k-points. The sums over the Fermi surface are at 300 K, without spin–orbit coupling. The plasma frequency is Drude's, unscreened. All electrons are taken to have one mean free path λ, which isn't calculated. Correlations that make electrons heavier are left out."], "values": {"plasma_frequency_eV": 3.63, "rms_fermi_velocity_1e5_m_per_s": 4.88, "resistivity_times_mean_free_path_1e-16_ohm_m2": 19.8, "lowest_plasma_frequency_eV": 2.73, "highest_plasma_frequency_eV": 4.56, "resistivity_times_mean_free_path_along_best_axis_1e-16_ohm_m2": 12.1, "resistivity_times_mean_free_path_along_worst_axis_1e-16_ohm_m2": 30.3}, "structure": {"cell": {"a": 4.617, "b": 11.255, "c": 15.73}, "sites": [["Ca", "4c", 0, 0.1364, 0.25], ["Ca", "8f", 0, 0.4148, 0.1085], ["Zn", "8f", 0, 0.2914, 0.6041], ["In", "4c", 0, 0.8458, 0.25], ["In", "8f", 0, 0.1233, 0.0386]], "relaxed_in": "r²SCAN", "starting_structure": "a calculated one from the Alexandria database"}, "ground_state": {"method": "r²SCAN", "program": "dft", "energy_above_hull_meV_per_atom": 27, "magnetic_order": "none"}, "notes_on_the_results": {"notes": ["The plasma frequency is 4.56 eV along a, 3.36 along c and 2.73 along b, with a root mean square of 3.63. On their own k-mesh, these sums have 0.54 states per eV and atom at the Fermi level.", "The resistivity times λ is 12.1 × 10⁻¹⁶ Ω m² along a, 27.9 along c and 30.3 along b, with a harmonic mean of 19.8."]}, "run_times": {"this_property": ["r²SCAN single point with band energies, 7 runs (16 atoms, 120 k-points): from 13 s (bands at 42 k-points) to 67 s (bands at 620 k-points) on 16 vCPUs (AMD EPYC), summing to 4.7 min.", "BoltzTraP2, band interpolation and Boltzmann transport, 4 runs (16 atoms, 8 bands): from 2 s (42 irreducible k-points) to 5 s (620 irreducible k-points) on 4 vCPUs (Intel Xeon), summing to 14 s.", "Together these used 76 vCPU-minutes."]}}